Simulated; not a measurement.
{"formula": "Cs2LiNpBr6", "space_group": "Fm-3m", "property": "magnetic ordering temperature, exchange couplings and magnons", "method": {"name": "r²SCAN+U (U = 1 eV on Np) fit to collinear orders' energies, with a classical Monte Carlo", "program": "The DFT code and UppASD 6.0.2", "known_error": "Our tests had too few crystals with such spins to give its error."}, "notes": ["These values belong to the calculated collinear order, which may well not be the real one, and another order would have others.", "The couplings are from the energies of collinear orders, with the relaxed crystal held. 8 runs were made, in cells of up to 40 atoms. The k-meshes have 9 to 18 points. The order's distortion, which is averaged out of the structure, is left out of these runs too. It lowers the calculated order, so the model can understate that order's stability and its ordering temperature.", "The remaining notes are on the crystal's structure and ground state.", "The ground state's moments on neptunium are the spins alone, without the orbital moments that spin–orbit coupling brings. The real moments on neptunium, and their order, may be quite different, or they may vanish.", "With spin–orbit coupling a gap in r²SCAN+U is usually too narrow, so it needn't be nearer the real one than the gap without.", "r²SCAN+U can choose the wrong magnetic order, or give one to a crystal that really has none."], "caution": "Some of these results are doubtful; see the notes after them.", "structure": {"cell": {"a": 11.259}, "sites": [["Cs", "8c", 0.25, 0.25, 0.25], ["Li", "4a", 0, 0, 0], ["Np", "4b", 0.5, 0.5, 0.5], ["Br", "24e", 0.2438, 0, 0]], "relaxed_in": "r²SCAN+U (U = 1 eV on Np)", "starting_structure": "a calculated one from the Alexandria database"}, "values": {"curie_temperature_K": null}, "ground_state": {"method": "r²SCAN+U", "program": "dft", "energy_above_hull_meV_per_atom": 2, "magnetic_order": "ferromagnetic", "kind_of_order_is_decided_in_this_method": false}, "notes_on_the_results": {"notes": ["The fit is too poor for any of the figures below to be given as a value. Such a misfit comes from couplings of more than two spins, from orbitals that are filled differently in different orders, or from longer couplings than could be fitted.", "They are fitted to E = −Σ J e·e over pairs of unit vectors, so a positive J favours parallel spins. There is 1 coupling, out to 8.0 Å, which takes in those of longer bonds. The fit misses the energies by 0.03 meV per spin, where those energies span 0.11 meV per spin. The spins are Np 4.0 μB, by the orders' net moments. Spin–orbit coupling is left out, and the functional describes the f moments of Np badly, so what follows may be far from the truth.", "No coupling reaches 0.01 meV, so its spins are as good as free, and there are no values.", "The remaining notes are on the crystal's structure and ground state.", "The magnetic order is undecided, since the lowest states are too close to rank with confidence. The spins lie 7.9 Å or more apart and hardly couple, so they would be paramagnetic at all but the lowest temperatures.", "An order of the f orbitals strains the crystal by up to 0.6% and shifts atoms by up to 0.02 Å, which is averaged out in the structure that is given."]}, "run_times": {"this_property": ["r²SCAN+U single point, 4 runs (20 atoms, spin-polarised): from 55 s (18 k-points) to 1.8 min (16 k-points) on 4 vCPUs (Intel Xeon), summing to 5.4 min.", "r²SCAN+U single point, 4 runs (40 atoms, 9 k-points, spin-polarised): 33 to 75 s each on 16 vCPUs (Intel Xeon), summing to 4.1 min.", "Together these used 87 vCPU-minutes."]}}